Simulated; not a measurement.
{"material": "amorphous Lu₂Zr₂O₇ on GaN", "family": "amorphous insulators on GaN and silicon carbide", "design": {"channel": "GaN", "host": "Lu", "guest": "Zr", "share": 0.5, "nitrogen": 0}, "what": "one cell of amorphous Lu₂Zr₂O₇", "formula": "Lu18Zr18O63", "method": "Quenched from the melt with the learned potential PET-MAD, which also gave the vibrations, and relaxed with its cell in r²SCAN (our DFT code). The gap with vibrations is from one snapshot, so its difference from the gap at rest is noisy. A gap is at Γ. It passes over one filled level for every 20 anions, and up to as many empty ones that are spread over fewer than ten atoms. The optical permittivity is from r²SCAN in VASP.", "check_against_measurements": {"summary": "Barriers for holes were compared with 18 photoemission values from three groups, mostly of simple oxides on GaN. A change of insulator within one group's values was 0.63 eV off, against 1.03 eV for predicting no change, but among the metal oxides alone it was hardly better than predicting no change. Barriers for electrons failed the same check (1.6 eV off, no better than no change), and oxynitrides, the interface's own dipole and the other properties are unchecked.", "properties": {"barrier for holes": {"bar": "missed, with an error in a change of 0.63 eV, where 0.5 was allowed and predicting no change gives 1.03", "least_change_taken_as_resolved": "0.65 eV"}}, "failed": {"barrier for electrons": "an error in a change of 1.63 eV, against a bar of 0.50 and 1.60 for predicting no change"}}, "known_limit": "Against 12 measured cases on GaN and SiC, ten of this method's conduction edges were within about 0.8 eV, as often high as low. MgO's was about 3 eV too low, and that of an oxide of Al and Ti 1.5 eV too high. So a change in the barrier for electrons between insulators was no better than predicting none.", "caveats": ["By our own rule, a cell is partly crystallised if its cations' strongest Bragg peak is over half a perfect crystal's. Glassy ones have 0.15 to 0.4 of it, and some lie between.", "The hybrid's gaps of these glasses can miss those of real films by about 2 eV either way. Silica's is 9.9 eV against a measured 8.9 (Afanas'ev and Stesmans, 2000), and MgO's barriers on GaN are 2.3 eV for holes and 0.1 for electrons, against a measured 1.2 and 2.8 (Supardan and colleagues, 2019)."], "quench_ps": 14.4, "partly_crystallised": true, "density_g_cm3": 7.298, "optical_permittivity_zz": 4.058, "gap_ev": {"r2scan": 4.168, "hse06": 5.37, "dielectric_dependent_pbe0": 6.091, "dielectric_dependent_pbe0_with_vibrations": 5.815}, "cations": {"Lu": {"anions_around": 6.611, "median_bond_angstrom": 2.246}, "Zr": {"anions_around": 6.556, "median_bond_angstrom": 2.146}}, "largest_force_left_ev_angstrom": 0.055, "structure_from_learned_potential": {"lattice_angstrom": [[10.999, 0.0, 0.0], [0.0, 10.999, 0.0], [0.0, 0.0, 10.999]], "sites_fractional": [["O", 0.6423, 0.8403, 0.4534], ["Lu", 0.1639, 0.9813, 0.1758], ["Lu", 0.5451, 0.0575, 0.7618], ["Lu", 0.3564, 0.3551, 0.6475], ["O", 0.5215, 0.8129, 0.1805], ["O", 0.5059, 0.1439, 0.3764], ["O", 0.3831, 0.6834, 0.4626], ["Lu", 0.228, 0.6199, 0.572], ["Lu", 0.8405, 0.7926, 0.1043], ["Zr", 0.2603, 0.1714, 0.8777], ["O", 0.2925, 0.8503, 0.1162], ["O", 0.5523, 0.6785, 0.7162], ["Lu", 0.7237, 0.1006, 0.0369], ["Zr", 0.4918, 0.2414, 0.2022], ["O", 0.4853, 0.4617, 0.7706], ["O", 0.5303, 0.0681, 0.137], ["O", 0.6956, 0.4198, 0.8507], ["O", 0.7309, 0.6675, 0.2311], ["Zr", 0.2124, 0.3013, 0.3461], ["O", 0.8941, 0.1277, 0.9066], ["Zr", 0.3553, 0.7706, 0.2754], ["Lu", 0.8049, 0.2587, 0.7756], ["O", 0.0157, 0.606, 0.8274], ["O", 0.7177, 0.681, 0.9863], ["O", 0.1759, 0.3464, 0.9407], ["Zr", 0.0074, 0.979, 0.9102], ["O", 0.3768, 0.2592, 0.0277], ["Zr", 0.4634, 0.4947, 0.3923], ["O", 0.1789, 0.8224, 0.3263], ["Lu", 0.2374, 0.9098, 0.7108], ["O", 0.8597, 0.8719, 0.9212], ["O", 0.1304, 0.1019, 0.0158], ["Zr", 0.2817, 0.4232, 0.0721], ["O", 0.6179, 0.2895, 0.0816], ["O", 0.4225, 0.6002, 0.2393], ["O", 0.1161, 0.8322, 0.845], ["O", 0.059, 0.5167, 0.6115], ["Lu", 0.6061, 0.9642, 0.2892], ["O", 0.6268, 0.9013, 0.6718], ["O", 0.5739, 0.3708, 0.3177], ["O", 0.6466, 0.187, 0.8708], ["O", 0.7533, 0.3768, 0.6157], ["Zr", 0.9456, 0.679, 0.6576], ["O", 0.0516, 0.271, 0.4279], ["O", 0.7335, 0.0701, 0.4011], ["O", 0.2418, 0.5921, 0.9855], ["Lu", 0.5653, 0.6393, 0.1019], ["O", 0.6094, 0.5968, 0.488], ["O", 0.9741, 0.2993, 0.6736], ["Lu", 0.8936, 0.1514, 0.3275], ["O", 0.7021, 0.1271, 0.6387], ["O", 0.2601, 0.5104, 0.7347], ["Zr", 0.5391, 0.3318, 0.9159], ["O", 0.0303, 0.0166, 0.3032], ["O", 0.8118, 0.3122, 0.3887], ["O", 0.9452, 0.042, 0.5372], ["O", 0.6144, 0.9535, 0.9125], ["O", 0.4559, 0.49, 0.0015], ["O", 0.2848, 0.2198, 0.5148], ["Lu", 0.4548, 0.9154, 0.0197], ["O", 0.8689, 0.596, 0.5047], ["O", 0.0979, 0.7677, 0.5835], ["O", 0.9589, 0.6323, 0.0603], ["O", 0.2678, 0.1297, 0.2882], ["O", 0.5203, 0.3889, 0.5508], ["Zr", 0.7712, 0.9673, 0.5567], ["Zr", 0.3529, 0.0597, 0.449], ["Zr", 0.0986, 0.7064, 0.9772], ["Zr", 0.3979, 0.6143, 0.8368], ["O", 0.198, 0.2738, 0.73], ["Lu", 0.0946, 0.1608, 0.5985], ["Zr", 0.7496, 0.693, 0.404], ["O", 0.7558, 0.9539, 0.1648], ["Lu", 0.8409, 0.5449, 0.9205], ["O", 0.1886, 0.9946, 0.5314], ["Lu", 0.9193, 0.404, 0.5125], ["O", 0.8679, 0.1937, 0.1446], ["Lu", 0.7055, 0.7998, 0.8213], ["O", 0.4137, 0.9686, 0.6126], ["O", 0.4251, 0.2288, 0.7877], ["Lu", 0.6539, 0.2556, 0.4732], ["O", 0.7864, 0.6142, 0.7437], ["O", 0.4238, 0.9062, 0.376], ["O", 0.3577, 0.372, 0.2428], ["O", 0.4711, 0.7332, 0.9489], ["O", 0.2885, 0.4529, 0.4626], ["O", 0.1322, 0.3563, 0.1809], ["Zr", 0.6377, 0.5079, 0.6694], ["O", 0.3333, 0.7392, 0.6993], ["O", 0.3538, 0.0073, 0.8653], ["O", 0.0375, 0.8698, 0.0705], ["Zr", 0.4958, 0.7949, 0.577], ["Zr", 0.049, 0.8971, 0.4395], ["Lu", 0.0091, 0.2625, 0.0416], ["O", 0.8776, 0.8304, 0.4201], ["O", 0.1244, 0.0621, 0.7758], ["O", 0.8551, 0.8374, 0.6726], ["O", 0.9403, 0.3775, 0.8978], ["Zr", 0.0844, 0.4199, 0.7759]]}, "structure_after_r2scan": {"lattice_angstrom": [[11.09, -0.267, -0.342], [-0.267, 10.938, -0.188], [-0.342, -0.188, 10.898]], "sites_fractional": [["O", 0.6435, 0.8313, 0.4494], ["Lu", 0.1438, 0.9992, 0.1588], ["Lu", 0.5472, 0.0652, 0.7639], ["Lu", 0.3535, 0.3577, 0.6467], ["O", 0.4978, 0.8097, 0.1793], ["O", 0.4996, 0.1331, 0.369], ["O", 0.3988, 0.6635, 0.4502], ["Lu", 0.2227, 0.6287, 0.5415], ["Lu", 0.8456, 0.8062, 0.1146], ["Zr", 0.2656, 0.1816, 0.8821], ["O", 0.2651, 0.8613, 0.1297], ["O", 0.5566, 0.6802, 0.704], ["Lu", 0.7422, 0.0747, 0.0267], ["Zr", 0.5061, 0.2503, 0.1899], ["O", 0.4941, 0.4657, 0.7628], ["O", 0.5442, 0.0749, 0.1305], ["O", 0.702, 0.4272, 0.8403], ["O", 0.7283, 0.6806, 0.2275], ["Zr", 0.2062, 0.2963, 0.3446], ["O", 0.9068, 0.1319, 0.8879], ["Zr", 0.3344, 0.742, 0.2646], ["Lu", 0.8084, 0.2648, 0.7761], ["O", 0.0256, 0.6123, 0.833], ["O", 0.7139, 0.6848, 0.9807], ["O", 0.1843, 0.376, 0.9447], ["Zr", 0.9901, 0.9688, 0.8724], ["O", 0.3851, 0.2632, 0.0254], ["Zr", 0.463, 0.481, 0.3912], ["O", 0.1752, 0.7472, 0.3702], ["Lu", 0.2386, 0.9104, 0.7139], ["O", 0.8235, 0.9154, 0.9545], ["O", 0.1409, 0.1187, 0.0065], ["Zr", 0.2936, 0.4451, 0.0915], ["O", 0.612, 0.3472, 0.0867], ["O", 0.4265, 0.5802, 0.2276], ["O", 0.141, 0.8361, 0.8593], ["O", 0.0561, 0.525, 0.6096], ["Lu", 0.5914, 0.9611, 0.2917], ["O", 0.6329, 0.9031, 0.6694], ["O", 0.5846, 0.3664, 0.3259], ["O", 0.6546, 0.1959, 0.8889], ["O", 0.7576, 0.3781, 0.6081], ["Zr", 0.9482, 0.6779, 0.6468], ["O", 0.0496, 0.259, 0.4197], ["O", 0.7235, 0.0566, 0.4191], ["O", 0.2281, 0.6167, 0.0966], ["Lu", 0.5595, 0.6464, 0.093], ["O", 0.6182, 0.5792, 0.4819], ["O", 0.9773, 0.2991, 0.6687], ["Lu", 0.8841, 0.1114, 0.3217], ["O", 0.7091, 0.1275, 0.6494], ["O", 0.2637, 0.5228, 0.728], ["Zr", 0.5444, 0.3455, 0.9125], ["O", 0.0095, 0.9483, 0.2844], ["O", 0.8095, 0.2774, 0.3805], ["O", 0.9486, 0.0337, 0.5183], ["O", 0.5943, 0.949, 0.9104], ["O", 0.438, 0.5041, 0.9803], ["O", 0.2832, 0.2125, 0.5174], ["Lu", 0.4389, 0.9226, 0.0176], ["O", 0.8703, 0.5798, 0.4889], ["O", 0.1012, 0.7729, 0.6047], ["O", 0.9579, 0.6516, 0.0643], ["O", 0.2455, 0.1181, 0.2928], ["O", 0.516, 0.378, 0.5487], ["Zr", 0.7766, 0.9647, 0.5657], ["Zr", 0.3506, 0.0578, 0.4449], ["Zr", 0.1098, 0.721, 0.9973], ["Zr", 0.4126, 0.6243, 0.8055], ["O", 0.1995, 0.2809, 0.7353], ["Lu", 0.0962, 0.1587, 0.5938], ["Zr", 0.7435, 0.6819, 0.4051], ["O", 0.7575, 0.9623, 0.1948], ["Lu", 0.8499, 0.5564, 0.9162], ["O", 0.1872, 0.9861, 0.5215], ["Lu", 0.9192, 0.3911, 0.5011], ["O", 0.8973, 0.1709, 0.1386], ["Lu", 0.7052, 0.8073, 0.8251], ["O", 0.4187, 0.9812, 0.6111], ["O", 0.4306, 0.2326, 0.7844], ["Lu", 0.6542, 0.2447, 0.4739], ["O", 0.7919, 0.6316, 0.7345], ["O", 0.408, 0.889, 0.384], ["O", 0.3645, 0.3548, 0.2519], ["O", 0.4473, 0.7409, 0.9443], ["O", 0.2819, 0.4471, 0.4597], ["O", 0.1386, 0.3596, 0.1833], ["Zr", 0.6422, 0.5049, 0.6626], ["O", 0.3422, 0.7498, 0.6716], ["O", 0.3508, 0.0183, 0.8657], ["O", 0.0241, 0.8797, 0.0434], ["Zr", 0.4895, 0.8086, 0.5619], ["Zr", 0.0528, 0.874, 0.4446], ["Lu", 0.0181, 0.2672, 0.0337], ["O", 0.8788, 0.8053, 0.4905], ["O", 0.1203, 0.057, 0.762], ["O", 0.8873, 0.871, 0.7303], ["O", 0.9448, 0.3882, 0.8962], ["Zr", 0.0891, 0.4293, 0.7767]]}, "run_times": ["r²SCAN and HSE06 on the channel's crystal in our DFT code (4 atoms): 11 s on 16 vCPUs (Intel Xeon).", "melt, quench and vibrations of the glass with PET-MAD, 6 runs (99 atoms): 1,345 to 3,132 s each on 4 vCPUs (AMD EPYC, Intel Xeon).", "r²SCAN relaxation of the glass in our DFT code, 6 runs (99 atoms): 239 to 642 s each on 16 vCPUs (AMD EPYC, Intel Xeon).", "levels of the glass in our DFT code, once with HSE06 and twice with dielectric-dependent PBE0, 6 runs (99 atoms): 578 to 1,385 s each on 16 vCPUs (AMD EPYC, Intel Xeon).", "melt and quench of the insulator on the channel with PET-MAD, 10 runs (287 atoms): 1,192 to 1,655 s each on 16 vCPUs (AMD EPYC).", "r²SCAN relaxation of the stack in our DFT code, 10 runs (377 atoms): 521 to 1,500 s each on 16 vCPUs (Intel Xeon)."]}